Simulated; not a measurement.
{"formula": "Ca3NS", "space_group": "C2/c", "property": "magnetic ground state among collinear orders", "method": {"name": "r²SCAN", "program": "dft", "known_error": "On insulators without a U in our tests, it told rightly whether a magnet has a net moment or is an antiferromagnet in 124 of 135, missed measured ordered moments by 0.4 μB on average, and gave an order to 9 of 22 that really have none. Its competing phases and elements may have used any of our builds. Put on one zero, their energies agreed within 0.13 meV per atom in nine of ten, but about one magnetic run in fifty ended in another state."}, "notes": ["The moments are spins alone, and a site's is that within a sphere whose radius is about 0.4 of its atom's shortest bond.", "A label such as Ca1 counts that element's sites, in the structure's order."], "caution": "Some of these results are doubtful; see the notes after them.", "values": {"magnetic_order": "antiferromagnetic", "kind_of_order_is_decided_in_this_method": true, "net_moment_μB_per_formula_unit": 0.0, "site_moments_μB": {"Ca1": [0.02, -0.02], "Ca2": [0.02, -0.02, 0.01, -0.01, 0.0], "Ca3": [0.03, -0.03, 0.0], "N": [0.04, -0.04, 0.01, -0.01], "S1": [0.01, -0.01, 0.0], "S2": [0.01, -0.01, 0.0]}, "list_of_orders": [{"order": "the ground state's order (spins opposed in none of the Ca3–N pairs at 2.40 Å, all of the Ca3–Ca3 pairs at 3.57 Å and all of the Ca2–Ca3 pairs at 4.86 Å)", "energy_meV_per_magnetic_atom": -5.8}, {"order": "spins opposed in all of the Ca1–Ca3 pairs at 3.23 Å, half of the Ca3–Ca3 pairs at 3.57 Å and half of the Ca1–Ca3 pairs at 4.96 Å", "energy_meV_per_magnetic_atom": -2.1}, {"order": "spins opposed in all of the Ca1–Ca3 pairs at 3.23 Å, all of the Ca3–Ca3 pairs at 3.57 Å, all of the Ca2–Ca3 pairs at 4.86 Å, none of the Ca1–Ca3 pairs at 4.96 Å and all of the Ca1–Ca2 pairs at 4.99 Å", "energy_meV_per_magnetic_atom": -1.0}, {"order": "parallel spins", "energy_meV_per_magnetic_atom": 0}]}, "structure": {"cell": {"a": 12.832, "b": 11.169, "c": 6.576, "beta": 98.31}, "sites": [["Ca", "8f", 0.136, 0.0714, 0.137], ["Ca", "8f", 0.1422, 0.2465, 0.5954], ["Ca", "8f", 0.1477, 0.4382, 0.1748], ["N", "8f", 0.2496, 0.4182, 0.5094], ["S", "4e", 0, 0.2634, 0.25], ["S", "4e", 0, 0.9023, 0.25]], "relaxed_in": "r²SCAN", "starting_structure": "a calculated one from the Alexandria database"}, "ground_state": {"method": "r²SCAN", "program": "dft", "energy_above_hull_meV_per_atom": 79}, "notes_on_the_results": {"notes": ["By their coarse meshes of k-points, the list's energies can be several meV off.", "Spins are parallel out to 2.47 Å, and opposed in all of the Ca3–Ca3 pairs at 3.57 Å and in none of the N–N pairs at 3.76 Å. Each spin is spread over several atoms or lies between them. The spin density's absolute value adds up to 0.75 μB per formula unit, and the moments within atomic spheres, without their signs, to 0.08. The state that counts as parallel spins has a net moment of 0.50 μB per formula unit, though part of that state's own spin density is opposed, so that its absolute value adds up to 0.79.", "This is the lowest state found from 19 collinear starts. The list's distances and energies, per magnetic atom, are from rougher runs with fewer k-points, on the structure relaxed from parallel spins. With the full k-points, and relaxed only where that promised a gain, this state lies 5.3 meV per magnetic atom below parallel spins. Relaxing this order promised next to no gain, so its structure is the one to which the parallel start relaxed. Most of the moment lies outside the spheres of the atoms that count as magnetic, so these energies aren't couplings between those atoms' spins. The list leaves out the starts that lost their opposed spins, or that were compared only on other k-points, and some higher states. The atoms that count as magnetic here are 1/3 of the Ca and half of the N."]}}